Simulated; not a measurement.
{"formula": "C9H9FN2O", "space_group": "P-1", "property": "band gap under pressure", "method": {"name": "r²SCAN+rVV10, from cells of slightly less and more volume with the shape and atoms relaxed, at 0 K", "program": "dft", "known_error": "In our tests of r²SCAN on nine mostly stiff crystals without moments, the gap's dE/d ln V was on average 1.0 eV from the measured one and its dE/dP 7 meV per GPa, though a soft crystal's error per GPa can be many times that."}, "notes": ["Its molecules, chains or layers are only weakly bound to one another, so the modulus, and any slope per GPa, is rough.", "The remaining notes are on the crystal's structure and ground state.", "In a crystal of molecules, the gap in r²SCAN+rVV10 was typically 35 to 45% narrower than by G₀W₀ in our tests."], "caution": "Some of these results are doubtful; see the notes after them.", "values": {"gap_slope_with_pressure_meV_per_GPa": -59.4, "gap_slope_with_log_volume_eV": 0.78, "least_direct_gap_slope_with_log_volume_eV": 0.97, "hydrostatic_bulk_modulus_GPa": 13.2}, "structure": {"cell": {"a": 6.737, "b": 6.904, "c": 9.608, "alpha": 67.77, "beta": 80.73, "gamma": 74.22}, "sites": [["C", "2i", 0.0098, 0.2578, 0.3725], ["C", "2i", 0.0272, 0.1244, 0.2929], ["C", "2i", 0.1397, 0.0755, 0.8052], ["C", "2i", 0.151, 0.9314, 0.7223], ["C", "2i", 0.1746, 0.6594, 0.5609], ["C", "2i", 0.2444, 0.5543, 0.0766], ["C", "2i", 0.3308, 0.0756, 0.8659], ["C", "2i", 0.3394, 0.8496, 0.6562], ["C", "2i", 0.3503, 0.7166, 0.5757], ["H", "2i", 0.07, 0.35, 0.9359], ["H", "2i", 0.1756, 0.0632, 0.2439], ["H", "2i", 0.1766, 0.5593, 0.4967], ["H", "2i", 0.2967, 0.0745, 0.981], ["H", "2i", 0.3696, 0.5859, 0.1193], ["H", "2i", 0.3888, 0.22, 0.8005], ["H", "2i", 0.4527, 0.9338, 0.8686], ["H", "2i", 0.4787, 0.8932, 0.6639], ["H", "2i", 0.4974, 0.6593, 0.5228], ["O", "2i", 0.2742, 0.4228, 0.0133], ["N", "2i", 0.0407, 0.8076, 0.176], ["N", "2i", 0.0556, 0.6731, 0.0995], ["F", "2i", 0.1834, 0.3096, 0.3879]], "relaxed_in": "r²SCAN+rVV10", "starting_structure": "a measured one from the Crystallography Open Database"}, "ground_state": {"method": "r²SCAN+rVV10", "program": "dft", "energy_above_hull_meV_per_atom": 281, "band_gap_eV": 3.05, "magnetic_order": "none"}, "notes_on_the_results": {"notes": ["With 2% less and more volume (steps of 0.02 in ln V), and the shape and atoms relaxed, the pressure changes by +0.29 and −0.24 GPa, which is a bulk modulus of 13.2 GPa. Each 1% of volume changes a by 0.28%, b by 0.12% and c by 0.47%, and the angles too.", "The r²SCAN+rVV10 gap changes by −16 meV when squeezed and by +15 meV when stretched, so dE/d ln V is 0.78 eV and dE/dP is −59.4 meV per GPa.", "The least direct gap changes by −20 meV when squeezed and by +19 meV when stretched, so its dE/d ln V is 0.97 eV and its dE/dP is −73.9 meV per GPa.", "A slope of under 1 eV in the volume is within the method's error, so even its sign is unsure.", "The remaining notes are on the crystal's structure and ground state.", "Its volume ends 8% smaller than in the measured structure from which it began. The calculation leaves out thermal and zero-point expansion."]}, "run_times": {"this_property": ["r²SCAN+rVV10 relaxation in a fixed cell, 11 runs (44 atoms, 120 k-points): from 27 s (1 step) to 3.1 min (10 steps) on 16 vCPUs, summing to 14 min.", "r²SCAN+rVV10 single point with band energies, 3 runs (44 atoms, 24 k-points, bands at 79 k-points): 16 to 28 s each on 16 vCPUs (Intel Xeon), summing to 67 s.", "Together these used 4.1 vCPU-hours."]}}